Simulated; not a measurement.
{"formula": "Ti5Ga2Sb", "space_group": "I4/mcm", "property": "magnetic ground state among collinear orders", "method": {"name": "r²SCAN", "program": "dft", "known_error": "On metals with no moment on V to Ni or in an f shell in our tests, it told rightly whether a magnet has a net moment or is an antiferromagnet in 4 of 7, gave moments to 7 of 18 that have no magnetic order, and made weak magnets' moments several times too large. Its competing phases and elements may have used any of our builds. Put on one zero, their energies agreed within 0.13 meV per atom in nine of ten, but about one magnetic run in fifty ended in another state."}, "notes": ["The moments are spins alone, and a site's is that within a sphere whose radius is about 0.4 of its atom's shortest bond.", "A label such as Ti1 counts that element's sites, in the structure's order.", "The values with spin–orbit coupling rest on a further run, with no atom moved and the spins started along c. All the others leave it out.", "r²SCAN can give a metal moments that are too large, or that the real one lacks, and can choose the wrong order."], "caution": "Some of these results are doubtful; see the notes after them.", "values": {"magnetic_order": "ferromagnetic", "kind_of_order_is_decided_in_this_method": false, "net_moment_μB_per_formula_unit": 1.93, "magnetisation_T": 0.16, "site_moments_μB": {"Ti1": 0.56, "Ti2": [0.64, -0.22]}, "spin_polarisation_at_fermi_level_percent": -9, "with_spin_orbit": {"sizes_of_spin_moments_μB": {"Ti": {"from": 0.2, "to": 0.63}}, "net_spin_moment_μB_per_formula_unit": 1.98}, "without_it_on_the_same_k_points": {"sizes_of_spin_moments_μB": {"Ti": {"from": 0.2, "to": 0.63}}, "net_spin_moment_μB_per_formula_unit": 1.97}, "list_of_orders": [{"order": "spins opposed in none of the Ti2–Ti2 pairs at 2.97 Å, none at 3.11 Å, all at 3.28 Å and all at 3.54 Å (0.6 μB on only 4/5 of the Ti)", "energy_meV_per_magnetic_atom": -8.3}, {"order": "spins opposed in none of the Ti2–Ti2 pairs at 2.97 Å, none at 3.11 Å, all at 3.28 Å and none at 3.54 Å (0.7 μB on only 4/5 of the Ti)", "energy_meV_per_magnetic_atom": -7.4}, {"order": "parallel spins", "energy_meV_per_magnetic_atom": -6.0}, {"order": "the ground state's order (spins opposed in none of the Ti2–Ti2 pairs at 2.97 Å, half of the Ti1–Ti2 pairs at 3.11 Å, none of the Ti2–Ti2 pairs at 3.11 Å, all at 3.28 Å, none at 3.54 Å and none of the Ti1–Ti1 pairs at 4.82 Å)", "energy_meV_per_magnetic_atom": -5.2}, {"order": "parallel spins (0.5 to 0.8 μB on Ti)", "energy_meV_per_magnetic_atom": 0}, {"order": "spins opposed in all of the Ti2–Ti2 pairs at 2.97 Å, none of the Ti1–Ti2 pairs at 3.11 Å, none of the Ti2–Ti2 pairs at 3.11 Å, all at 3.28 Å, none at 3.54 Å and none of the Ti1–Ti1 pairs at 4.82 Å (0.3 to 0.7 μB on Ti)", "energy_meV_per_magnetic_atom": 17.4}]}, "structure": {"cell": {"a": 6.83, "c": 11.797}, "sites": [["Ti", "4c", 0, 0, 0], ["Ti", "16l", 0.16, 0.66, 0.1501], ["Ga", "8h", 0.3636, 0.8636, 0], ["Sb", "4a", 0, 0, 0.25]], "relaxed_in": "r²SCAN", "starting_structure": "a calculated one from the Alexandria database"}, "ground_state": {"method": "r²SCAN", "program": "dft", "energy_above_hull_meV_per_atom": 51}, "notes_on_the_results": {"notes": ["By their coarse meshes of k-points, the list's energies can be several meV off.", "The polarisation is averaged over about 0.1 eV, and is negative since it favours the minority spin.", "The magnetic order is undecided, since the lowest states are too close to rank with confidence. One of them has opposed spins and no net moment, and the values are for another.", "This is the lowest state found from 66 collinear starts. The list's distances and energies, per magnetic atom, are from rougher runs with fewer k-points, on the structure relaxed from parallel spins. With the two compared states relaxed and with the full k-points, the best other state (spins opposed in none of the Ti2–Ti2 pairs at 2.97 Å, none at 3.11 Å, all at 3.28 Å and none at 3.54 Å) lies 1.0 meV per magnetic atom higher. The list leaves out further states, from −1.8 up. The atoms that count as magnetic here are 3/5 of the Ti.", "In its magnetic order, a distortion strains the crystal by up to 0.2% and shifts atoms by up to 0.04 Å, which is averaged out in the structure that is given."]}}